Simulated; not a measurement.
{"formula": "C7H20ClO2PSi2", "space_group": "P-1", "property": "spin–orbit splittings at the band edges", "method": {"name": "r²SCAN with spin–orbit coupling", "program": "dft", "known_error": "In our tests on 11 semiconductors with no atom heavier than tellurium, r²SCAN's split-off energies were typically 5% under the measured ones (in Carrier and Wei, arXiv:cond-mat/0403409), while its gaps are usually too narrow, and its spin splittings have had only one test against measurement (Sakano et al., arXiv:1205.3005)."}, "notes": ["The bands, and so the gap, were made self-consistent with spin–orbit coupling, with no atom moved.", "The crystal has an inversion, which with time reversal keeps every level twofold, so no band's spins are split.", "Coordinates of k are in the reciprocal axes of the conventional cell.", "The remaining notes are on the crystal's structure and ground state.", "In a crystal of molecules, the gap in r²SCAN+rVV10 was typically 35 to 45% narrower than by G₀W₀ in our tests."], "values": {"r²SCAN_gap_without_the_coupling_eV": 6.26, "r²SCAN_gap_with_the_coupling_eV": 6.26, "valence_top_at": "near k = (0.08, 0.08, 0.33)", "conduction_bottom_at": "Γ", "valence_spin_splitting_meV": 0, "valence_spin_splitting_coefficient_α_eV_Å": 0, "conduction_spin_splitting_meV": 0, "conduction_spin_splitting_coefficient_α_eV_Å": 0}, "structure": {"cell": {"a": 6.546, "b": 8.668, "c": 12.371, "alpha": 76.33, "beta": 75.98, "gamma": 73.67}, "sites": [["H", "2i", -0.0186, 0.0858, 0.3595], ["H", "2i", 0.019, 0.1326, 0.8209], ["H", "2i", 0.0301, 0.7244, 1.0007], ["H", "2i", 0.0685, 0.2237, 0.676], ["H", "2i", 0.1187, 0.0746, 0.0385], ["H", "2i", 0.1337, 0.6705, 0.2261], ["H", "2i", 0.1305, 0.5055, 0.7238], ["H", "2i", 0.1524, 0.8603, 0.8916], ["H", "2i", 0.204, 0.4935, 0.8543], ["H", "2i", 0.2934, 0.44, 0.0371], ["H", "2i", 0.2574, 0.7267, 0.4787], ["H", "2i", 0.2938, 0.6312, 0.7343], ["H", "2i", 0.3864, 0.3887, 0.1664], ["H", "2i", 0.3892, 0.058, 0.8348], ["H", "2i", 0.3765, 0.9547, 0.6003], ["H", "2i", 0.4399, 0.9388, 0.075], ["H", "2i", 0.4637, 0.2462, 0.0743], ["H", "2i", 0.445, 0.6117, 0.3811], ["H", "2i", 0.4132, 0.2459, 0.8559], ["H", "2i", 0.5142, 0.7702, 0.4199], ["Si", "2i", 0.084, 0.2588, 0.1769], ["Si", "2i", 0.2697, 0.8733, 0.2779], ["C", "2i", 0.0001, 0.8232, 0.9284], ["C", "2i", 0.0576, 0.791, 0.2488], ["C", "2i", 0.1404, 0.093, 0.306], ["C", "2i", 0.1569, 0.5772, 0.7784], ["C", "2i", 0.3296, 0.3406, 0.1081], ["C", "2i", 0.3808, 0.7344, 0.4016], ["C", "2i", 0.4974, 0.8786, 0.1536], ["P", "2i", 0.2798, 0.1303, 0.398], ["O", "2i", 0.2367, 0.0407, 0.5168], ["O", "2i", 0.4757, 0.8974, 0.6585], ["Cl", "2i", 0.1873, 0.3741, 0.4082]], "relaxed_in": "r²SCAN+rVV10", "starting_structure": "a measured one from the Crystallography Open Database"}, "ground_state": {"method": "r²SCAN+rVV10", "program": "dft", "energy_above_hull_meV_per_atom": 116, "magnetic_order": "none"}, "notes_on_the_results": {"notes": ["Without the coupling, neither edge is a threefold level that lies clear of the other bands, so no split-off energy is given.", "The remaining notes are on the crystal's structure and ground state.", "Its volume ends 6% smaller than in the measured structure from which it began. The calculation leaves out thermal and zero-point expansion."]}, "run_times": {"this_property": ["r²SCAN single point, 2 runs (66 atoms): 9 s (18 k-points) and 16 s (72 k-points) on 16 vCPUs (AMD EPYC).", "r²SCAN single point with band energies, 3 runs (66 atoms, 18 k-points): from 13 s (bands at 15 k-points) to 30 s (bands at 94 k-points) on 16 vCPUs (AMD EPYC), summing to 57 s.", "r²SCAN+SOC single point with band energies (66 atoms, 18 k-points, with a search for the band edges over many further k-points): 32 s on 16 vCPUs (AMD EPYC).", "Together these used 30 vCPU-minutes."]}}